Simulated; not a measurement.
{"formula": "Cu3Ag2Au4", "space_group": "C2/m", "property": "plasma frequency and Fermi velocity", "method": {"name": "r²SCAN", "program": "The DFT code and BoltzTraP2 26.3.1", "known_error": "In our tests on 28 metals, its plasma frequencies missed the measured ones by 13% in the median and were mostly too high, most of all in the magnets Fe and FeSn, at 1.7 and 2.6 times the measured."}, "notes": ["BoltzTraP2 interpolated the bands from 3120 irreducible k-points. The sums over the Fermi surface are at 300 K, without spin–orbit coupling. The plasma frequency is Drude's, unscreened. All electrons are taken to have one mean free path λ, which isn't calculated. Correlations that make electrons heavier are left out."], "structure": {"cell": {"a": 8.874, "b": 4.081, "c": 8.289, "beta": 111.23}, "sites": [["Cu", "2a", 0, 0, 0], ["Cu", "4i", 0.346, 0, 0.4454], ["Ag", "4i", 0.319, 0, 0.7647], ["Au", "4i", 0.0231, 0, 0.3429], ["Au", "4i", 0.3384, 0, 0.1133]], "relaxed_in": "r²SCAN", "starting_structure": "a calculated one from the Alexandria database"}, "values": {"plasma_frequency_eV": 7.71, "rms_fermi_velocity_1e5_m_per_s": 11.5, "resistivity_times_mean_free_path_1e-16_ohm_m2": 9.79, "lowest_plasma_frequency_eV": 7.39, "highest_plasma_frequency_eV": 8.03, "resistivity_times_mean_free_path_along_best_axis_1e-16_ohm_m2": 9.12, "resistivity_times_mean_free_path_along_worst_axis_1e-16_ohm_m2": 10.5}, "ground_state": {"method": "r²SCAN", "program": "dft", "energy_above_hull_meV_per_atom": 49, "magnetic_order": "none"}, "notes_on_the_results": {"notes": ["The plasma frequency is 8.03 eV along b, 7.70 normal to the bc plane and 7.39 along c, with a root mean square of 7.71. On their own k-mesh, these sums have 0.27 states per eV and atom at the Fermi level.", "The resistivity times λ is 9.12 × 10⁻¹⁶ Ω m² along b, 9.84 at 3° from the normal to the bc plane and 10.5 at 3° from c, with a harmonic mean of 9.79."]}, "run_times": {"this_property": ["r²SCAN single point with band energies, 11 runs (9 atoms, 320 k-points): from 14 s (bands at 148 k-points) to 38 s (bands at 320 k-points) on 16 vCPUs (AMD EPYC), summing to 3.8 min.", "BoltzTraP2, band interpolation and Boltzmann transport, 4 runs (9 atoms, 5 bands): from 12 s (148 irreducible k-points) to 56 s (3,120 irreducible k-points) on 4 vCPUs (AMD EPYC), summing to 94 s.", "Together these used 67 vCPU-minutes."]}}